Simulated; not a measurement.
{"formula": "Li6Be3(BO3)4", "space_group": "P-1", "property": "relaxed structure and formation energy", "method": {"name": "r²SCAN", "program": "dft", "known_error": "On oxides and halides in our tests, it missed measured formation enthalpies by 0.07 eV per atom and volumes by 1% on average. Its competing phases and elements may have used any of our builds. Put on one zero, their energies agreed within 0.13 meV per atom in nine of ten, but about one magnetic run in fifty ended in another state."}, "notes": ["A learned potential took the relaxation's first steps, and DFT finished it. No distortion of lower symmetry was looked for, except any that an order of spins or orbitals brings, so the crystal may be unstable against one.", "The hull is built from a list of measured and predicted phases of these elements, in the same method. Most of those were relaxed by a learned potential and then loosely by DFT, which in a few left the potential's cell as it was.", "A label such as Li1 counts that element's sites, in the structure's order.", "The formation energy is relative to bcc Li, hcp Be, α-rhombohedral B and O₂ molecules.", "Our list of phases has no other structure of this formula, so none was compared.", "The gap in r²SCAN is typically 20 to 30% too narrow, by our tests."], "values": {"formation_energy_eV_per_atom": -2.628, "energy_above_hull_meV_per_atom": 0, "cohesive_energy_eV_per_atom": 5.82, "band_gap_eV": 6.26, "gap_is_direct": false, "least_direct_gap_eV": 6.42, "density_g_per_cm3": 2.37, "volume_Å3_per_atom": 8.53, "magnetic_order": "none", "dimensions_of_bonding": 3, "is_polar": false, "nearest_neighbours_Å": {"B–O": 1.37, "Be–O": 1.61, "Li–O": 1.88}, "neighbours": {"Li1 and Li5": "4 O at 1.91 to 2.16 Å [LiO₄, with angles of 89 to 136°; 1 more O at 2.78 to 2.81 Å]", "Li2, Li3 and Li4": "4 O at 1.88 to 2.04 Å [LiO₄, with angles of 81 to 129°; more O from 2.73 Å]", "Li6": "4 O at 1.90 to 1.96 Å [LiO₄, with angles of 84 to 118°]", "Be1, Be2 and Be3": "4 O at 1.61 to 1.67 Å [BeO₄ tetrahedron, angles 103 to 114°]", "B1, B2, B3 and B4": "3 O at 1.37 to 1.39 Å", "O1, O3, O4, O5, O6, O7, O8, O9, O10, O11 and O12": "1 B at 1.37 to 1.39 Å, 1 Be at 1.61 to 1.67 Å and 2 Li at 1.88 to 2.10 Å", "O2": "1 B at 1.37 Å, 1 Be at 1.63 Å and 2 Li at 1.92 and 2.16 Å"}, "shortest_distances_of_other_pairs_Å": {"Li–Li": 2.23, "Li–Be": 2.45, "Be–Be": 3.6}, "lowest_mixture_of_other_formulas": [{"formula": "Li8Be5(BO3)6", "space_group": "P-1", "share_of_atoms": 0.888, "formation_energy_eV_per_atom": -2.649}, {"formula": "Li3BO3", "space_group": "P2_1/c", "share_of_atoms": 0.112, "formation_energy_eV_per_atom": -2.42, "structure_is_from": "the Materials Project"}], "energy_above_that_mixture_meV_per_atom": -5}, "measured": ["Measured at an unlisted temperature: a = 4.668 Å, b = 9.025 Å, c = 11.344 Å, α = 105.07°, β = 101.44° and γ = 103.52° (Wang et al., Inorganic Chemistry, 2014; COD 4337786). The relaxed volume is 1.1% smaller. In the measured cell, the relaxed fractional coordinates put every atom within 0.07 Å of its measured place.", "Measured: volume 8.62 Å³/atom (293 K, diffraction)."], "structure": {"cell": {"a": 4.647, "b": 8.99, "c": 11.304, "alpha": 105.11, "beta": 101.41, "gamma": 103.43}, "sites": [["Li", "2i", 0.1098, 0.122, 0.4206], ["Li", "2i", 0.2073, 0.6187, 0.1651], ["Li", "2i", 0.2293, 0.9171, 0.2175], ["Li", "2i", 0.2618, 0.1012, 0.0655], ["Li", "2i", 0.2917, 0.3803, 0.5426], ["Li", "2i", 0.3669, 0.5457, 0.811], ["Be", "2i", 0.1565, 0.7344, 0.9394], ["Be", "2i", 0.2699, 0.1881, 0.7044], ["Be", "2i", 0.3542, 0.7267, 0.6462], ["B", "2i", 0.1781, 0.3872, 0.2996], ["B", "2i", 0.2462, 0.9404, 0.8097], ["B", "2i", 0.2753, 0.7937, 0.4224], ["B", "2i", 0.2859, 0.3016, 0.9369], ["O", "2i", 0.0146, 0.7229, 0.0571], ["O", "2i", 0.0186, 0.3297, 0.3765], ["O", "2i", 0.0218, 0.1978, 0.584], ["O", "2i", 0.034, 0.4185, 0.1939], ["O", "2i", 0.1179, 0.0299, 0.7441], ["O", "2i", 0.1428, 0.9042, 0.9083], ["O", "2i", 0.3627, 0.3448, 0.836], ["O", "2i", 0.4001, 0.8096, 0.3244], ["O", "2i", 0.4462, 0.7668, 0.5241], ["O", "2i", 0.4864, 0.8899, 0.7768], ["O", "2i", 0.4944, 0.4156, 0.3299], ["O", "2i", 0.495, 0.279, 0.0288]], "relaxed_in": "r²SCAN", "before_relaxation": {"source": "a measured one from the Crystallography Open Database", "space_group": "P-1", "cell": {"a": 4.668, "b": 9.025, "c": 11.344, "alpha": 105.07, "beta": 101.44, "gamma": 103.52}, "sites": [["Li", "2i", 0.113, 0.1172, 0.4233], ["Li", "2i", 0.2052, 0.6184, 0.1642], ["Li", "2i", 0.2324, 0.9196, 0.2193], ["Li", "2i", 0.2636, 0.1021, 0.0659], ["Li", "2i", 0.2864, 0.3806, 0.5408], ["Li", "2i", 0.3696, 0.5455, 0.8107], ["Be", "2i", 0.1546, 0.7336, 0.9397], ["Be", "2i", 0.2689, 0.1867, 0.7041], ["Be", "2i", 0.3548, 0.7259, 0.646], ["B", "2i", 0.1771, 0.3891, 0.3], ["B", "2i", 0.2443, 0.9387, 0.8092], ["B", "2i", 0.2776, 0.7959, 0.4234], ["B", "2i", 0.2863, 0.301, 0.9363], ["O", "2i", 0.0113, 0.7226, 0.0567], ["O", "2i", 0.0163, 0.3344, 0.3772], ["O", "2i", 0.0172, 0.1942, 0.5834], ["O", "2i", 0.0349, 0.4196, 0.1937], ["O", "2i", 0.1165, 0.0286, 0.744], ["O", "2i", 0.1409, 0.903, 0.9076], ["O", "2i", 0.3618, 0.3436, 0.835], ["O", "2i", 0.4038, 0.812, 0.326], ["O", "2i", 0.4462, 0.7686, 0.5249], ["O", "2i", 0.4834, 0.8887, 0.7767], ["O", "2i", 0.4911, 0.4154, 0.3303], ["O", "2i", 0.4971, 0.2792, 0.028]]}}, "notes_on_the_results": {"notes": ["Through its 4 O, each Li shares a face with 0 to 1 Li, edges with 0 to 1 Li and 0 to 1 Be, and corners with 1 to 4 Li (Li–O–Li 90 to 104°), 2 to 4 Be and 4 B. Through their 4 O, Be1 and Be2 each share an edge with 1 Li, and corners with 6 Li and 4 B. Through its 4 O, Be3 shares corners with 8 Li and 4 B. Through its 3 O, each B shares corners with 6 Li and 3 Be.", "The relaxed crystal is itself among the listed phases, and the Materials Project or the COD lists a sample in its space group.", "No moments survive from a start with parallel spins.", "The band gap is indirect, from the zone-boundary point k = (0.5, −0.5, 0) to Γ. The least direct gap lies at Γ. Here k is in the reciprocal axes of the conventional cell."]}, "run_times": {"relaxation_and_ground_state": ["The learned potential PET-MAD, first guess at the structure, which DFT may not use (50 atoms): 21 s on 4 vCPUs (AMD EPYC).", "r²SCAN single point, 2 runs (50 atoms): 15 s (30 k-points, spin-polarised) and 20 s (96 k-points) on 16 vCPUs (AMD EPYC).", "r²SCAN relaxation (50 atoms, 30 k-points, 5 steps): 13 s on 16 vCPUs (AMD EPYC).", "r²SCAN single point with band energies, 2 runs (50 atoms, 30 k-points): 15 s (bands at 30 k-points) and 41 s (bands at 124 k-points) on 16 vCPUs (AMD EPYC).", "Together these used 29 vCPU-minutes."]}}